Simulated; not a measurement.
{"formula": "Sr2BiV3O11", "space_group": "P-1", "property": "point defect", "of": {"defect": "Mn on V's site", "site": ["V", "2i", 0.1392, 0.1114, 0.8351]}, "method": {"name": "HSE06 supercell at one k-point, with the atoms held where r²SCAN left them after a search in PBEsol, and corrected for its size", "program": "VASP 6.6.1, with our DFT code for the band gap and the permittivities, and pydefect 0.10.1 for the correction", "known_error": "Twelve levels of V to Ni in five semiconductors, none an oxide or halide, lay 0.2 eV too near the valence band on average and up to 0.75."}, "notes": ["Where Mn has a partly filled d or f shell, its levels are less sure, since its structures and spins come from semilocal functionals, and a hybrid too can misplace such a shell.", "Only the nearest neighbours are listed, so longer bonds may be left out.", "In such a compound of Bi and V, HSE06's gap may be too wide as well as too narrow, and the levels' depths err with it."], "caution": "Some of these results are doubtful; see the notes after them.", "values": {"host_band_gap_eV": 4.05, "stable_charges": [2, 1, 0, -1, -2], "transition_levels": [{"charges": "+2/+1", "above_valence_band_eV": 0.38, "below_conduction_band_eV": 3.66}, {"charges": "+1/0", "above_valence_band_eV": 1.04, "below_conduction_band_eV": 3.01}, {"charges": "0/-1", "above_valence_band_eV": 2.46, "below_conduction_band_eV": 1.59}, {"charges": "-1/-2", "above_valence_band_eV": 2.72, "below_conduction_band_eV": 1.33}]}, "structure": {"cell": {"a": 6.984, "b": 7.009, "c": 10.225, "alpha": 98.87, "beta": 95.76, "gamma": 92.54}, "sites": [["Sr", "2i", 0.147, 0.2543, 0.4761], ["Sr", "2i", 0.1583, 0.6079, 0.8646], ["Bi", "2i", 0.3468, 0.076, 0.1406], ["V", "2i", 0.1392, 0.1114, 0.8351], ["V", "2i", 0.3423, 0.7634, 0.5391], ["V", "2i", 0.3683, 0.5769, 0.237], ["O", "2i", 0.0451, 0.0578, 0.2327], ["O", "2i", 0.084, 0.2584, 0.9726], ["O", "2i", 0.1634, 0.4655, 0.2633], ["O", "2i", 0.1861, 0.9139, 0.489], ["O", "2i", 0.2002, 0.2576, 0.7301], ["O", "2i", 0.1998, 0.6041, 0.5986], ["O", "2i", 0.3276, 0.7493, 0.1375], ["O", "2i", 0.3285, 0.9719, 0.8927], ["O", "2i", 0.4686, 0.1264, 0.3506], ["O", "2i", 0.4734, 0.6596, 0.4055], ["O", "2i", 0.4926, 0.4026, 0.1561]], "relaxed_in": "r²SCAN", "starting_structure": "a calculated one from the Materials Project"}, "ground_state": {"method": "r²SCAN", "program": "our DFT code", "energy_above_hull_meV_per_atom": 0, "magnetic_order": "none"}, "notes_on_the_results": {"notes": ["Charges from +2 to −2 were calculated, in a supercell of 68 atoms whose images lie 9.7 Å apart. There, at one mean-value k-point, away from Γ, VASP relaxed 29 defect structures with PBEsol, and then, with r²SCAN, the best at each charge that the defect held. A relaxation stops, often at its first step in the second functional, once it is predicted to gain under 4 meV more in the first or 8 meV in the second, and that gain is counted. One that runs out of steps may have up to 50 meV left. The size correction (after Kumagai and Oba) uses a static permittivity of 12.8 to 20.0 by axis. Of three sites it is on the one that is lowest at a charge of +2, by 0.88 and 0.90 eV in PBEsol. Its other charges were started only there, and on another site its levels may differ.", "VASP then ran HSE06 on five of the defect's structures and on the perfect cell, with the atoms held. Those are the states that were stable in r²SCAN or might become so, with any other spin that lay lowest in PBEsol but that neither of the two could hold, and the hybrid hasn't tested any other charge. The valence-band top is the perfect cell's highest level, moved by r²SCAN's step from its k-point to the true top, and the gap of 4.0 eV is HSE06's by our DFT code. These values leave out spin–orbit coupling, which narrows the ground state's gap by 0.09 eV.", "As the Fermi level rises through the gap, the defect's charge goes from +2 to +1, then 0, then −1, then −2. (+2/+1) lies 0.38 eV above the valence-band top and 3.66 eV below the conduction-band bottom. (+1/0) lies 1.04 eV above the valence-band top and 3.01 eV below the conduction-band bottom. (0/−1) lies 2.46 eV above the valence-band top and 1.59 eV below the conduction-band bottom. (−1/−2) lies 2.72 eV above the valence-band top and 1.33 eV below the conduction-band bottom.", "Counting from the valence-band top, the study from r²SCAN's energies, in the same gap, has (+2/+1) at 0.89 eV; (+1/0) at 1.46 eV; (0/−1) at 2.88 eV; (−1/−2) at 3.16 eV.", "At a charge of +2, it has 4 O at 1.60 to 1.65 Å, where V had 4 O at 1.67 to 1.78 Å. At a charge of +1, with one unpaired electron and 85% of the atoms' spin on one Mn, it has 4 O at 1.62 to 1.70 Å, where V had 4 O at 1.67 to 1.78 Å. At a charge of 0, with two unpaired electrons and 93% of the atoms' spin on one Mn, it has 4 O at 1.65 to 1.76 Å, where V had 4 O at 1.67 to 1.78 Å. At a charge of −1, with three unpaired electrons and 96% of the atoms' spin on one Mn, it has 4 O at 1.70 to 1.91 Å, where V had 4 O at 1.67 to 1.78 Å. At a charge of −2, with four unpaired electrons and 96% of the atoms' spin on one Mn, it has 4 O at 1.77 to 2.00 Å, where V had 4 O at 1.67 to 1.78 Å.", "At a charge of +2, HSE06 leaves a force of 0.8 eV/Å, net of any in the perfect cell, on an atom, so that state might gain up to some tenths of an eV by relaxing.", "The remaining notes are on the crystal's structure and ground state.", "Without spin–orbit coupling, a wide gap in r²SCAN of an oxide of Bi is typically within about 10% of the measured edge of absorption."]}, "run_times": {"this_property": ["Our DFT code, r²SCAN single point (34 atoms, 24 k-points): 10 s on 16 vCPUs (AMD EPYC).", "Our DFT code, HSE06 single point with band energies (34 atoms, 12 k-points, bands at 2 k-points): 3.6 min on 16 vCPUs (AMD EPYC).", "Our DFT code, r²SCAN single point with band energies (34 atoms, 40 k-points, bands at 4 k-points): 15 s on 16 vCPUs (AMD EPYC).", "Our DFT code, r²SCAN DFPT Γ-point phonons, permittivity and Born charges with their ground state (34 atoms, 24 k-points, further k-points of its own for the field's response): 2.3 min on 16 vCPUs (Intel Xeon).", "pydefect, finite-size charge corrections, 30 runs: 2 to 5 s each on 4 vCPUs, summing to 72 s.", "Its runs, timed or not, include those on the perfect crystal, and the semilocal search for the defect's structures."]}}